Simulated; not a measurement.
{"formula": "Rh6In2Sn3B2", "space_group": "P-62m", "property": "orbital make-up of the electronic states", "method": {"name": "r²SCAN, with Löwdin's projections of the states", "program": "our DFT code", "known_error": "In our tests on 61 crystals, our DFT code and VASP agreed within 0.05 eV on a centre and 1 point on a share nine times in ten, but another choice of orbitals often changes a share by 10 to 60% of itself, and typically moves a centre by 0.1 eV, or by 0.3 for an early metal's d and 0.7 for a metal's p."}, "notes": ["Our DFT code projects the states on free atoms' orbitals, made orthogonal by Löwdin's method, and our own script averages over energy, so counts and shares are approximate.", "A shell's centre is the mean energy of the middle 80% of its filled states, over all its element's atoms, and its marks are the means around their 10% and 90% points. Its count includes its share of the bonds, so a formally empty shell has one too.", "Energies are from the Fermi level, and states are counted down to −12 eV, or −17 for In 5s, In 5p, Sn 5s, Sn 5p and B 2p. A shell may have gaps between its marks, so its centre is a mean and needn't be a level. Weight in a distant band can pull a mark far out, and the centre too.", "Densities of states are of both spins, and are converged to about 5%, except beside narrow peaks and in dips. Those at the Fermi level are averaged over about 0.1 eV, so beside a steep edge they take in its tail.", "The rest of the states lies in shells that aren't named, such as most elements' outer s, or in no orbital, as between the atoms. Most metals' empty p shells aren't projected on, so their neighbours' counts and shares take in part of that weight.", "These states are calculated without spin–orbit coupling, which would split In 5p and Sn 5p."], "structure": {"cell": {"a": 6.601, "c": 5.593}, "sites": [["Rh", "6i", 0.2507, 0, 0.2483], ["In", "2c", "1/3", "2/3", 0], ["Sn", "3g", 0.5959, 0, 0.5], ["B", "1a", 0, 0, 0], ["B", "1b", 0, 0, 0.5]], "relaxed_in": "r²SCAN", "starting_structure": "a calculated one, made by putting other elements into a structure from the Materials Project or the Crystallography Open Database and relaxing it with the learned potential PET-OMat"}, "values": {"filled_shells": {"Rh 4d": {"electrons_per_atom": 8.3, "centre_eV": -2.83, "lower_mark_eV": -5.5, "upper_mark_eV": -1.1}, "In 5s": {"electrons_per_atom": 1.2, "centre_eV": -5.35, "lower_mark_eV": -7.4, "upper_mark_eV": -1.9}, "In 5p": {"electrons_per_atom": 1.9, "centre_eV": -2.97, "lower_mark_eV": -7.7, "upper_mark_eV": -0.6}, "Sn 5s": {"electrons_per_atom": 1.3, "centre_eV": -7.82, "lower_mark_eV": -10.3, "upper_mark_eV": -2.9}, "Sn 5p": {"electrons_per_atom": 2.4, "centre_eV": -3.95, "lower_mark_eV": -7.7, "upper_mark_eV": -1.2}, "B 2p": {"electrons_per_atom": 2.3, "centre_eV": -4.57, "lower_mark_eV": -7.8, "upper_mark_eV": -1.3}}, "states_at_the_fermi_level_per_eV_per_atom": 0.29, "mean_states_per_eV_per_atom_in_ranges_from_the_fermi_level": {"−1.5 to 0 eV": 0.71, "−0.3 to 0 eV": 0.3, "0 to 0.3 eV": 0.26, "0 to 1.5 eV": 0.33}, "shares_at_the_fermi_level_percent": {"Rh 4d": 51, "Sn 5p": 18, "In 5p": 11, "B 2p": 8, "Sn 5s": 4, "In 5s": 1, "the rest": 8}, "states_at_the_fermi_level_per_eV_per_atom_of_its_element": {"Rh 4d": 0.32, "In 5s": 0.024, "In 5p": 0.21, "Sn 5s": 0.046, "Sn 5p": 0.23, "B 2p": 0.15}}, "ground_state": {"method": "r²SCAN", "program": "our DFT code", "energy_above_hull_meV_per_atom": 13, "magnetic_order": "none"}, "notes_on_the_results": {"notes": ["Within 1.5 eV of the Fermi level the density of states, per eV and atom and averaged over about 0.1 eV, is highest (1.50) at −1.20 eV. Within 1.5 eV of the Fermi level it is lowest (0.21) at +0.40 eV."]}, "run_times": {"this_property": ["Our DFT code, r²SCAN single point with density of states (13 atoms, 252 k-points, 12×12×12 k-mesh for the density of states): 34 s on 16 vCPUs (AMD EPYC)."]}}